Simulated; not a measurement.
{"formula": "Zr3InC2", "space_group": "P6_3/mmc", "property": "relaxed structure and formation energy", "method": {"name": "r²SCAN", "program": "dft", "known_error": "On alloys and other crystals with few anions or none in our tests, it missed measured formation enthalpies by 0.05 eV per atom and volumes by 1.5% on average. Its competing phases and elements may have used any of our builds. Put on one zero, their energies agreed within 0.13 meV per atom in nine of ten, but about one magnetic run in fifty ended in another state."}, "notes": ["A learned potential took the relaxation's first steps, and DFT finished it. No distortion of lower symmetry was looked for, except any that an order of spins or orbitals brings, so the crystal may be unstable against one.", "The hull is built from a list of measured and predicted phases of these elements, in the same method. Most of those were relaxed by a learned potential and then loosely by DFT, which in a few left the potential's cell as it was.", "In our tests the cohesive energies of 22 transition metals missed by 0.4 eV per atom on average, and a compound carries its elements' errors in proportion.", "The states at the Fermi level are averaged over about 0.1 eV.", "A label such as Zr1 counts that element's sites, in the structure's order.", "The formation energy is relative to ω-Zr (lower in r²SCAN than its usual form), tetragonal In and graphite.", "Our list of phases has no other structure of this formula, so none was compared."], "structure": {"cell": {"a": 3.363, "c": 20.384}, "sites": [["Zr", "2a", 0, 0, 0], ["Zr", "4f", "1/3", "2/3", 0.1262], ["In", "2b", 0, 0, 0.25], ["C", "4f", "1/3", "2/3", 0.5694]], "relaxed_in": "r²SCAN", "before_relaxation": {"source": "a calculated one from the Alexandria database", "space_group": "P6_3/mmc", "cell": {"a": 3.375, "c": 20.482}, "sites": [["Zr", "2a", 0, 0, 0], ["Zr", "4f", "1/3", "2/3", 0.1259], ["In", "2b", 0, 0, 0.25], ["C", "4f", "1/3", "2/3", 0.5693]]}}, "values": {"formation_energy_eV_per_atom": -0.916, "energy_above_hull_meV_per_atom": 0, "cohesive_energy_eV_per_atom": 6.7, "band_gap_eV": 0.0, "states_at_fermi_level_per_eV_per_atom": 0.25, "unenhanced_sommerfeld_coefficient_mJ_per_K2_per_mol_of_atoms": 0.59, "density_g_per_cm3": 6.86, "volume_Å3_per_atom": 16.64, "magnetic_order": "none", "dimensions_of_bonding": 3, "is_polar": false, "nearest_neighbours_Å": {"Zr–C": 2.26, "Zr–In": 3.18}, "neighbours": {"Zr1": "6 C at 2.40 Å and 12 Zr (6 at 3.22 and 6 at 3.36 Å) [ZrC₆ octahedron]", "Zr2": "3 C at 2.26 Å, 3 In at 3.18 Å and 9 Zr (3 at 3.22 and 6 at 3.36 Å)", "In": "6 Zr at 3.18 Å and 6 In at 3.36 Å [anticuboctahedron]", "C": "6 Zr (3 at 2.26 and 3 at 2.40 Å) [CZr₆ octahedron, angles 87 to 96°]"}, "lowest_mixture_of_other_formulas": [{"formula": "Zr4InC3", "space_group": "P6_3/mmc", "share_of_atoms": 0.667, "formation_energy_eV_per_atom": -0.938, "structure_is_from": "OQMD"}, {"formula": "Zr2InC", "space_group": "P6_3/mmc", "share_of_atoms": 0.333, "formation_energy_eV_per_atom": -0.832, "structure_is_from": "the Materials Project"}], "energy_above_that_mixture_meV_per_atom": -14}, "notes_on_the_results": {"notes": ["Through its 6 C, Zr1 shares edges with 12 Zr, and corners with 6 Zr (Zr–C–Zr 175°). Through its 3 C, Zr2 shares edges with 3 Zr, and corners with 9 Zr (Zr–C–Zr 96 to 175°). That count leaves out In.", "The relaxed crystal is itself among the listed phases, one from Alexandria.", "No lower state came from starting with parallel spins."]}, "run_times": {"relaxation_and_ground_state": ["The learned potential PET-MAD, first guess at the structure, which DFT may not use (12 atoms): 11 s on 4 vCPUs (AMD EPYC).", "r²SCAN single point, 5 runs (12 atoms): from 5 s (242 k-points, light settings) to 15 s (242 k-points, spin-polarised, light settings) on 4 vCPUs, summing to 54 s.", "r²SCAN relaxation (12 atoms, 242 k-points, 4 steps): 6 s on 16 vCPUs (AMD EPYC).", "r²SCAN single point with band energies (12 atoms, 288 k-points, bands at 135 k-points): 12 s on 16 vCPUs (AMD EPYC).", "Together these used 9.1 vCPU-minutes."]}}